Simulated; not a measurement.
{"formula": "BP", "crystal": "BP", "space_group": "F-43m", "property": "how much a point defect lowers the lattice thermal conductivity", "of": {"defect": "Sn on P's site", "site": "4c (0.25, 0.25, 0.25)", "charge": 0, "unpaired_electrons": 1, "masses_amu": {"Sn": 118.7, "P": 31.0}, "1e20_per_cm3_as_percent_of_the_atoms": 0.12}, "method": {"programs": "VASP 6.6.1, with our own scripts for the relaxations and force constants", "steps": ["The defect's spin and starting structure were taken from a separate search of ours in VASP, among several structures. By that search's energies in r²SCAN, set against HSE06's band edges, this is its stable charge for Fermi levels from 0 to 0.69 eV above the valence-band top, in a gap of 1.96 eV.", "The aim was to relax it in r²SCAN in supercells of 64 and 216 sites, and in HSE06 and PBEsol in 64, and to take its force constants from moving the nearby atoms by ±0.02 Å, for its scattering of phonons. The runs have a cutoff of 420 eV and one k-point, away from Γ, but for r²SCAN's relaxation in the small supercell, which has 4 symmetric ones."], "sites_in_the_supercells": {"small": 64, "large": 216}}, "no_result": "Relaxed in r²SCAN, in the small supercell with 4 symmetric k-points, its highest filled level lies only 0.07 eV below the lowest empty one of that spin. Its vibrations would then mix those levels, which force constants don't describe.", "structure": {"host": {"cell_in_Å": {"r²SCAN": {"a": 4.532}, "HSE06": {"a": 4.516}, "PBEsol": {"a": 4.521}}, "sites_in_r²SCAN": [["B", "4a", 0.0, 0.0, 0.0], ["P", "4c", 0.25, 0.25, 0.25]], "starting_structure": "a measured one from the Crystallography Open Database"}}, "run_times": ["r²SCAN relaxation in VASP (64 atoms): 364 s on 32 vCPUs (AMD EPYC)."]}